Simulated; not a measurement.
{"formula": "Ba2CrSnO6", "space_group": "I4/mmm", "property": "altermagnetism and spin splitting", "method": {"name": "r²SCAN+U (U = 1 eV on Cr)", "program": "our DFT code", "known_error": "Its classing of a given order agreed with a second analysis for all 137 antiferromagnets in our tests, so it is as sure as the calculated order and structure."}, "notes": ["These values belong to the calculated collinear order, which may well not be the real one, and another order would have others.", "The values leave out spin–orbit coupling.", "The remaining notes are on the crystal's structure and ground state.", "r²SCAN+U can choose the wrong magnetic order, or give one to a crystal that really has none.", "With a U, an order of the d orbitals can distort a crystal far more than it really does."], "values": {"is_altermagnet": false, "largest_spin_moment_within_a_sphere_μB": 1.72}, "structure": {"cell": {"a": 5.667, "c": 8.144}, "sites": [["Ba", "4d", 0, 0.5, 0.25], ["Cr", "2a", 0, 0, 0], ["Sn", "2b", 0, 0, 0.5], ["O", "4e", 0, 0, 0.2486], ["O", "8h", 0.2392, 0.2392, 0]], "relaxed_in": "r²SCAN+U (U = 1 eV on Cr)", "starting_structure": "a calculated one from the Alexandria database"}, "ground_state": {"method": "r²SCAN+U", "program": "our DFT code", "energy_above_hull_meV_per_atom": 78, "magnetic_order": "antiferromagnetic"}, "repeats": [{"of": "an analysis of altermagnetism", "report": ["VASP calculated it again in r²SCAN+U, from its magnetic order and with no atom moved. The largest moment in an atom's sphere is 1.71 μB, where it was 1.72.", "Spin symmetry: it isn't an altermagnet, since a translation takes one spin's atoms to the other's, which makes the two spins' bands the same at every k-point. None of the orders that the ground state searched is one.", "VASP made no search of its own for magnetic orders."], "run_times": {"this_calculation": ["Our DFT code, r²SCAN+U single point, 3 runs (40 atoms, spin-polarised): from 18 s (16 k-points) to 61 s (84 k-points) on 16 vCPUs (AMD EPYC), summing to 1.7 min.", "Our DFT code, r²SCAN+U search for the lowest filling of the orbitals (40 atoms, 6 k-points, spin-polarised, light settings): 6.7 min on 4 vCPUs (AMD EPYC)."]}}], "notes_on_the_results": {"notes": ["In the calculated order, spins are opposed in 1/4 of the Cr–Cr pairs at 5.67 Å and in 3/4 at 5.71 Å. The real crystal's pattern can be another.", "It isn't an altermagnet, since a translation takes one spin's atoms to the other's, which makes the two spins' bands the same at every k-point. None of the orders that were searched is one.", "The remaining notes are on the crystal's structure and ground state.", "The crystal's structure is within 0.1 Å of space group Fm-3m.", "The crystal's relaxation began in space group Fm-3m with 10 atoms in the primitive cell, and didn't keep that symmetry.", "In our tests on oxides of tetravalent or pentavalent Cr, so narrow a gap in r²SCAN with a U was typically a quarter of HSE06's. So it may be several times too narrow, though the only one that we could set against measurement was too wide."]}}